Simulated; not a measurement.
{"formula": "AcPO", "space_group": "Cmcm", "property": "relaxed structure and formation energy", "method": {"name": "r²SCAN", "program": "dft", "known_error": "On oxides and halides in our tests, it missed measured formation enthalpies by 0.07 eV per atom and volumes by 1% on average."}, "notes": ["A learned potential took the relaxation's first steps, and DFT finished it. No distortion of lower symmetry was looked for, except any that an order of spins or orbitals brings, so the crystal may be unstable against one.", "The values with spin–orbit coupling rest on a further run, with no atom moved. All the others leave it out.", "The hull is built from a list of measured and predicted phases of these elements, in the same method. Most of those were relaxed by a learned potential and then loosely by DFT, which in a few left the potential's cell as it was.", "The states at the Fermi level are averaged over about 0.1 eV.", "The formation energy is relative to fcc Ac, black P (measured enthalpies usually start from red P or else from white P, which lies higher) and O₂ molecules.", "Our list of phases has no other structure of this formula, so none was compared.", "Actinium has no stable isotope, so this crystal is radioactive."], "values": {"formation_energy_eV_per_atom": -2.508, "energy_above_hull_meV_per_atom": 33, "cohesive_energy_eV_per_atom": 5.76, "band_gap_eV": 0.0, "states_at_fermi_level_per_eV_per_atom": 0.19, "unenhanced_sommerfeld_coefficient_mJ_per_K2_per_mol_of_atoms": 0.46, "density_g_per_cm3": 7.26, "volume_Å3_per_atom": 20.89, "magnetic_order": "none", "formation_energy_with_spin_orbit_eV_per_atom": -2.505, "band_gap_with_spin_orbit_eV": 0.0, "states_at_fermi_level_with_spin_orbit_per_eV_per_atom": 0.2, "dimensions_of_bonding": 3, "is_polar": false, "nearest_neighbours_Å": {"P–P": 2.29, "Ac–O": 2.45}, "neighbours": {"Ac": "4 O (2 at 2.45 and 2 at 2.47 Å) and 6 P (4 at 3.45 and 2 at 3.53 Å)", "P": "2 P at 2.29 Å (126° apart) and 6 Ac (4 at 3.45 and 2 at 3.53 Å)", "O": "4 Ac (2 at 2.45 and 2 at 2.47 Å)"}, "shortest_distances_of_other_pairs_Å": {"Ac–Ac": 3.94}, "lowest_mixture_of_other_formulas": [{"formula": "AcP", "space_group": "Fm-3m", "share_of_atoms": 0.5, "formation_energy_eV_per_atom": -1.75, "structure_is_by_analogy": true}, {"formula": "AcPO4", "space_group": "P2_1/c", "share_of_atoms": 0.5, "formation_energy_eV_per_atom": -3.333, "structure_is_by_analogy": true}], "energy_above_that_mixture_meV_per_atom": 33}, "structure": {"cell": {"a": 4.281, "b": 14.345, "c": 4.083}, "sites": [["Ac", "4c", 0, 0.1595, 0.25], ["P", "4c", 0, 0.4637, 0.25], ["O", "4c", 0, 0.7456, 0.25]], "relaxed_in": "r²SCAN", "before_relaxation": {"source": "a calculated one from the Alexandria database", "space_group": "Cmcm", "cell": {"a": 4.263, "b": 14.352, "c": 4.138}, "sites": [["Ac", "4c", 0, 0.1597, 0.25], ["P", "4c", 0, 0.4656, 0.25], ["O", "4c", 0, 0.7472, 0.25]]}}, "notes_on_the_results": {"notes": ["Through its 6 P and 4 O, Ac shares faces with 6 Ac, edges with 8 Ac, and corners with 4 Ac.", "The relaxed crystal is itself among the listed phases, one from OQMD.", "No lower state came from starting with parallel spins.", "Its electrons could fill whole bands, but these overlap the next by at least 0.83 eV."]}, "run_times": {"relaxation_and_ground_state": ["The learned potential PET-MAD, first guess at the structure, which DFT may not use (6 atoms): 15 s on 4 vCPUs (Intel Xeon).", "r²SCAN single point, 5 runs (6 atoms): from 7 s (72 k-points, spin-polarised) to 16 s (720 k-points) on 4 vCPUs (AMD EPYC), summing to 54 s.", "r²SCAN relaxation (6 atoms, 336 k-points, 11 steps): 49 s on 4 vCPUs (AMD EPYC).", "r²SCAN single point with band energies (6 atoms, 336 k-points, bands at 310 k-points): 6 s on 16 vCPUs (AMD EPYC).", "r²SCAN single point with density of states (6 atoms, 189 k-points, 1,512-point k-mesh for the density of states): 10 s on 4 vCPUs (AMD EPYC).", "r²SCAN+SOC single point with density of states (6 atoms, 189 k-points, 1,512-point k-mesh for the density of states): 31 s on 16 vCPUs (AMD EPYC).", "Together these used 18 vCPU-minutes."]}}